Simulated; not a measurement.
{"formula": "CoGaAlS4", "space_group": "P4_122", "property": "band gap and magnetic moments under pressure", "method": {"name": "r²SCAN, from cells of slightly less and more volume with the shape and atoms relaxed, at 0 K", "program": "dft", "known_error": "In our tests of r²SCAN on nine mostly stiff crystals without moments, the gap's dE/d ln V was on average 1.0 eV from the measured one and its dE/dP 7 meV per GPa, though a soft crystal's error per GPa can be many times that, and those tests say nothing of a magnet's slopes."}, "notes": ["The remaining notes are on the crystal's structure and ground state.", "r²SCAN can choose the wrong magnetic order, or give one to a crystal that really has none."], "caution": "Some of these results are doubtful; see the notes after them.", "values": {"gap_slope_with_pressure_meV_per_GPa": -29.9, "gap_slope_with_log_volume_eV": 2.83, "least_direct_gap_slope_with_log_volume_eV": 2.87, "log_moment_slope_with_log_volume": 0.19, "hydrostatic_bulk_modulus_GPa": 94.6}, "structure": {"cell": {"a": 7.082, "c": 9.965}, "sites": [["Co", "4a", 0, 0.2443, 0], ["Ga", "4c", 0.2531, 0.2531, 0.375], ["Al", "4b", 0.5, 0.244, 0], ["S", "8d", 0.0138, 0.2531, 0.7565], ["S", "8d", 0.2529, 0.479, 0.9909]], "relaxed_in": "r²SCAN", "starting_structure": "a calculated one from the Open Quantum Materials Database"}, "ground_state": {"method": "r²SCAN", "program": "dft", "energy_above_hull_meV_per_atom": 45, "band_gap_eV": 1.05, "magnetic_order": "antiferromagnetic"}, "notes_on_the_results": {"notes": ["With 2% less and more volume (steps of 0.02 in ln V), and the shape and atoms relaxed, in the same magnetic order, the pressure changes by +1.97 and −1.81 GPa, which is a bulk modulus of 94.6 GPa. Each 1% of volume changes a by 0.33% and c by 0.33%.", "The r²SCAN gap changes by −59 meV when squeezed and by +54 meV when stretched, so dE/d ln V is 2.83 eV and dE/dP is −29.9 meV per GPa.", "The least direct gap changes by −59 meV when squeezed and by +55 meV when stretched, so its dE/d ln V is 2.87 eV and its dE/dP is −30.3 meV per GPa.", "The integral of the spin density's size, which is 0.41 μB per atom, changes by −0.41% when squeezed and by +0.36% when stretched, so d ln m/d ln V is 0.19.", "Its elastic constants didn't settle whether the structure is mechanically stable, and these results are for it with its symmetry kept.", "The remaining notes are on the crystal's structure and ground state.", "Without a U, the gap in r²SCAN of a compound with moments on an open d shell can be several times too narrow."]}, "run_times": {"this_property": ["r²SCAN relaxation in a fixed cell, 5 runs (56 atoms, 36 k-points, spin-polarised): from 52 s (4 steps) to 2.5 min (2 steps) on 16 vCPUs, summing to 7.5 min.", "r²SCAN single point with band energies, 3 runs (56 atoms, 36 k-points, bands at 42 k-points, spin-polarised): 1.9 to 3.9 min each on 16 vCPUs, summing to 7.9 min.", "Together these used 4.1 vCPU-hours."]}}